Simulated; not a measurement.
{"formula": "Zr3Mn", "space_group": "P4/mmm", "property": "optical response and colour of a metal", "method": {"name": "r²SCAN", "program": "dft", "known_error": "In our tests on 21 metals, its reflectance near 633 nm missed the measured one by 4 percentage points in the median, but by 19 to 28 in copper, TiN and AuAl₂, and in an earlier test by 38 in VN."}, "notes": ["The spectrum is that of independent particles, without local fields or spin–orbit coupling. The free electrons' damping isn't calculated, but taken as 0.1 eV. The transitions between bands are smeared by 0.1 eV, and their lifetimes, which would smooth peaks and dips, are left out.", "A reflectance is a flat surface's at normal incidence, and the colour is that of its mirror reflection in daylight. They and ε are means over polarisations. The film is free-standing and has that mean ε, and the sunlight is AM1.5G. The sphere is far smaller than the wavelength, and a value for a range is a mean over photon energy.", "These are the figures of the magnetic order that is given, and can change much with that order. The plasma energy and colour can be far off if the moments are false.", "The lowest plasmon is taken as the first energy at which ε₁ rises through zero with an ε₂ under 2, or under 5 if that zero is sharp. The strongest peak of energy loss can lie far higher. Over 8 eV ε₁ often grazes zero, so the plasmon can be many eV wide, and another zero could have counted. Its energy hasn't been tested against measurement.", "The remaining notes are on the crystal's structure and ground state.", "r²SCAN can give a metal moments that are too large, or that the real one lacks, and can choose the wrong order."], "values": {"unscreened_plasma_energy_of_free_electrons_eV": 3.68, "least_unscreened_plasma_energy_over_polarisations_eV": 2.63, "polarisation_of_plasmon_and_onset": "across c", "lowest_plasmon_eV": 16.27, "interband_onset_eV": null, "reflectance_percent": {"450 nm": 54, "550 nm": 53, "633 nm": 61, "650 nm": 62}, "permittivity_at_633_nm": {"ε1": -6.9, "ε2": 18}, "interband_ε2": {"0.5 eV": 83, "0.75 eV": 55, "1 eV": 53, "1.25 eV": 42, "1.5 eV": 30, "2 eV": 17, "3 eV": 14, "5 eV": 8.9}, "plasmonic_quality_−ε1/ε2_at_633_nm": 0.38, "colour_CIELAB": {"L*": 79, "a*": 4, "b*": 1, "C*": 4}, "sunlight_absorbed_by_an_opaque_piece_percent": 37, "daylight_through_a_10_nm_film_percent": 26, "width_of_hyperbolic_range_eV": 0.0, "absorption_of_a_small_sphere_in_water_um2_per_um3": {"400 to 700 nm": 16, "700 to 1350 nm": 4.0}, "mean_interband_ε2_from_800_to_2500_nm": 50}, "structure": {"cell": {"a": 3.166, "c": 8.481}, "sites": [["Zr", "1a", 0, 0, 0], ["Zr", "2h", 0.5, 0.5, 0.2712], ["Mn", "1b", 0, 0, 0.5]], "relaxed_in": "r²SCAN", "starting_structure": "a calculated one from the Alexandria database"}, "ground_state": {"method": "r²SCAN", "program": "dft", "energy_above_hull_meV_per_atom": 77, "magnetic_order": "antiferromagnetic"}, "notes_on_the_results": {"notes": ["The free electrons' plasma energy is 3.68 eV (4.1 across c and 2.6 along c). The plasmon is given for light polarised across c, where the crystal conducts best. With the transitions between bands, the lowest plasmon lies at 16.27 eV, where that polarisation's ε₁ rises through zero and ε₂, with the free electrons' part, is 0.46.", "For light polarised across c, the ε₂ of the transitions between bands is already over 1 at 0.3 eV, the lowest energy that is looked at, so no onset is given. A clear window, in which it stays under 1 just above the plasmon, is looked for only where the plasmon lies under 5 eV.", "The absorption of a small sphere of it in water has no strong, clear peak between 0.5 and 5 eV, but rises to 60 μm² per μm³ by 5 eV. The sphere's plasmon needs ε₁ near −3.5 and a small ε₂.", "From 0.69 eV to 1.05 eV, ε₁ is negative for one polarisation and positive for another, and that is the widest of several such stretches. But to count as hyperbolic it has to be larger in size than ε₂ in both, and no such range is 0.05 eV wide. Within that stretch it comes nearest at 0.92 eV, where ε is −12 + 47i across c and 16 + 63i along c."]}, "run_times": {"this_property": ["r²SCAN single point with independent-particle optics (8 atoms, 484 k-points, 242-point k-mesh for the optics, 143 bands, k·p interpolation between the k-points, spin-polarised): 1.7 min on 4 vCPUs (AMD EPYC)."]}}